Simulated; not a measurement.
{"formula": "TlAg2RuCl8", "space_group": "P2/m", "property": "band gap", "method": {"name": "HSE06, without phonons or spin–orbit coupling", "program": "dft", "known_error": "In our one test on a magnet of a 4d or 5d metal HSE06's gap was about 2 eV wider than the measured one, and in 44 magnetic insulators of 3d metals it missed by 0.7 eV on average."}, "notes": ["Whether the gap is direct is judged in the zone of the magnetic cell, which is twice as large as the crystal's primitive cell and folds its bands.", "Spin–orbit coupling, which is left out, may narrow this gap.", "In our tests on 202 insulators with thallium, it took 0.15 eV off the gap in the median, and up to 1.0.", "An atomic sphere holds only a third to three quarters of a 4d or 5d ion's spin.", "The remaining notes are on the crystal's structure and ground state.", "The magnetic orders were compared without spin–orbit coupling, which is strong on Ru, and can change which is lowest.", "r²SCAN+rVV10 can choose the wrong magnetic order, or give one to a crystal that really has none."], "caution": "The crystal's structure or ground state is in some doubt; see the notes after the results.", "structure": {"cell": {"a": 5.897, "b": 7.727, "c": 6.211, "beta": 92.32}, "sites": [["Tl", "1a", 0, 0, 0], ["Ag", "2l", 0.5, 0.2629, 0.5], ["Ru", "1b", 0, 0.5, 0], ["Cl", "2m", 0.261, 0, 0.3414], ["Cl", "2n", 0.2303, 0.5, 0.3184], ["Cl", "4o", 0.2257, 0.2792, 0.8563]], "relaxed_in": "r²SCAN+rVV10", "starting_structure": "a calculated one from the Alexandria database"}, "values": {"band_gap_eV": 1.18, "gap_type": "direct", "least_direct_gap_eV": 1.18, "band_gap_with_spin_orbit_eV": null, "sizes_of_the_largest_moments_within_atomic_spheres_μB": {"Ru": 0.76}}, "ground_state": {"method": "r²SCAN+rVV10", "program": "dft", "energy_above_hull_meV_per_atom": 23, "band_gap_eV": 0.23, "band_gap_with_spin_orbit_eV": 0.23, "magnetic_order": "antiferromagnetic"}, "notes_on_the_results": {"notes": ["HSE06 with spin–orbit coupling isn't set up here for magnets. The change that the coupling makes in r²SCAN+rVV10 would leave a gap of 1.18 eV, but what it does to this partly filled shell there needn't hold in HSE06.", "The remaining notes are on the crystal's structure and ground state.", "The crystal's strongest bonds, judged by their lengths, formed layers before its relaxation, and now form a three-dimensional network."]}, "run_times": {"this_property": ["HSE06 single point with band energies, 2 runs (24 atoms, 16 k-points, spin-polarised): 59 s (bands at 5 k-points) and 82 s (bands at 4 k-points) on 32 vCPUs (Intel Xeon)."]}}